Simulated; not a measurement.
{"material": "amorphous Pb₄₆Bi₃₉W₁₅ oxide", "family": "optical oxide films and glasses", "design": {"base": "Pb", "second": "W", "second_percent": 15, "third": "Bi", "third_percent": 39, "fourth": null, "fourth_percent": 0}, "nominal_atomic_percent": {"Bi": 15.63, "O": 59.92, "Pb": 18.44, "W": 6.01}, "method": "One cell of this glass, which learned potentials quenched from the melt and DFT then relaxed. One cell's values scatter about the glass's. Springs kept the hot anions from pairing. So fast a quench leaves more disorder than a real glass has, and the composition may really crystallise or unmix. VASP then calculated the cells in r²SCAN+rVV10 at one k-point, without spin. A cell counts as relaxed if no force is over 0.15 eV/Å. A learned potential proposes how the ions follow a strain or a field, and directions in which it slides are pinned. That can leave one cell's modulus a fifth too high. The moduli are Voigt's averages, an upper bound. Neighbours are counted within 1.32 times the cation's usual distance to its three nearest anions, and their means are over the cations. The mean bond length averages each kind of bond's median. The formation energy is from the elements' crystals and molecules, whose runs had their own cutoff and k-meshes, with no correction. The electrons' responses are plain r²SCAN's. The spectrum is of independent electrons on a finer mesh, with the empty bands raised by HSE06's shift. Tauc's line is fitted where α is 30,000 to 200,000 per cm, and no gap is given where it ends well below the cells' lowest transitions. The index is at 633 nm, from ε∞ in a finite field, with that spectrum's dispersion.", "check_against_measurements": {"summary": "Against measurements on dense films and bulk glasses of oxides and oxynitrides, this method's mean error, and its root-mean-square error in a change, were: density 1% low and 5% (45 cases); Young's modulus 18% low and 21% (29 cases); index 1% high and 3% (34 cases); dielectric constant κ 3% low and 37% (76 cases); Tauc gap 13% low and 23% (31 cases, and 1 with no value). Over amorphous materials of all sorts, they were 1% high and 2% for 50 bond lengths, and 1% high and 13% for 53 coordination numbers. No formation energy or thermal conductivity was compared.", "properties": {"density": {"bar": "met", "least_change_taken_as_resolved": "12%"}, "Young's modulus": {"bar": "missed, with an error in a change of 21% (23% among films), against a bar of 11% and 64% for predicting no change", "least_change_taken_as_resolved": "26%"}, "refractive index": {"bar": "missed, with an error in a change of 4.1% among films, against a bar of 3.5% and 19% for predicting no change", "least_change_taken_as_resolved": "7%"}, "dielectric constant κ": {"bar": "missed, with an error in a change of 37% (45% among films), against a bar of 15% and 90% for predicting no change", "least_change_taken_as_resolved": "57%"}, "Tauc gap": {"bar": "missed, with an error in a change of 23%, against a bar of 9% and 39% for predicting no change", "least_change_taken_as_resolved": "26%"}, "mean bond length": {"bar": "missed, with an error in a change of 2.7% among films, against a bar of 2% and 22% for predicting no change", "least_change_taken_as_resolved": "4%"}, "mean coordination number": {"bar": "missed, with an error in a change of 13% (15% among films), against a bar of 10% and 69% for predicting no change", "least_change_taken_as_resolved": "17%"}}}, "atoms_in_the_cell": {"Bi": 16, "O": 61, "Pb": 19, "W": 6}, "density_g_per_cm3": 7.907, "youngs_modulus_gpa": 29.137, "mean_coordination": 4.829, "mean_bond_length_angstrom": 2.254, "formation_energy_ev_per_atom": -1.513, "static_dielectric_constant": 21.98, "refractive_index": 2.259, "tauc_gap_ev": 3.058, "bulk_modulus_gpa": 21.305, "shear_modulus_gpa": 11.452, "electronic_dielectric_constant": 4.695, "hse06_gap_between_levels_at_gamma_ev": 3.16, "failures": [], "structure_from_the_learned_potential": {"cubic_cell_side_angstrom": 12.77, "positions_angstrom": {"Bi": [[0.066, 0.746, 2.232], [0.163, 9.876, 7.897], [6.323, 2.338, 1.878], [7.304, 11.209, 7.128], [8.451, 4.584, 3.636], [0.82, 10.753, 12.549], [10.935, 0.185, 7.436], [3.401, 12.717, 1.147], [6.882, 5.981, 6.783], [9.329, 8.178, 5.808], [5.982, 8.933, 4.368], [8.591, 0.36, 4.387], [1.628, 0.801, 5.77], [5.296, 3.646, 4.992], [9.831, 9.249, 9.837], [11.264, 0.005, 10.976]], "O": [[11.41, 4.273, 5.646], [7.211, 8.4, 6.04], [10.232, 3.384, 3.248], [11.544, 11.659, 0.256], [3.072, 11.853, 5.727], [6.165, 10.858, 5.283], [4.718, 3.694, 2.779], [3.367, 1.292, 11.884], [12.703, 5.407, 11.312], [5.212, 9.17, 11.564], [9.321, 1.026, 9.754], [4.89, 5.131, 8.394], [10.979, 11.074, 9.677], [1.752, 10.981, 8.629], [0.738, 12.55, 4.074], [1.382, 11.868, 1.544], [8.905, 8.646, 0.442], [1.352, 2.902, 11.079], [0.113, 6.178, 1.694], [2.583, 7.849, 11.745], [3.788, 3.478, 10.065], [6.826, 1.661, 9.436], [5.142, 6.083, 11.434], [8.853, 6.152, 5.963], [8.323, 1.078, 1.946], [6.001, 5.709, 4.88], [2.958, 3.036, 7.464], [0.944, 8.962, 1.84], [12.094, 8.16, 12.445], [11.95, 1.534, 6.08], [0.681, 12.427, 11.263], [9.546, 2.014, 5.334], [6.927, 3.835, 6.568], [1.987, 1.7, 1.761], [1.436, 8.962, 6.494], [6.877, 2.607, 3.968], [7.752, 3.891, 1.655], [4.074, 8.652, 5.266], [2.988, 1.819, 4.575], [5.459, 11.606, 8.026], [7.819, 2.407, 11.932], [6.79, 7.474, 1.854], [7.45, 0.482, 6.513], [2.503, 4.325, 0.189], [9.242, 6.216, 2.374], [8.975, 12.672, 12.058], [6.499, 12.489, 11.117], [9.658, 11.663, 5.645], [12.731, 2.501, 3.779], [4.875, 3.509, 12.478], [7.977, 10.069, 9.96], [9.821, 8.822, 7.78], [3.099, 11.022, 12.59], [8.469, 8.986, 3.39], [10.95, 8.363, 2.343], [10.625, 12.67, 3.243], [12.261, 0.808, 9.004], [3.942, 11.512, 2.959], [2.945, 5.675, 6.504], [1.867, 5.275, 9.09], [12.356, 11.523, 6.661]], "Pb": [[9.514, 2.566, 0.943], [0.231, 4.266, 0.395], [7.063, 10.306, 11.96], [0.688, 7.39, 10.693], [6.02, 4.303, 10.5], [0.058, 3.977, 9.609], [4.529, 5.532, 0.782], [2.1, 10.61, 3.819], [4.988, 0.371, 9.531], [4.882, 12.711, 4.633], [2.251, 7.406, 5.127], [11.401, 10.948, 4.5], [8.204, 2.33, 7.587], [4.313, 7.702, 10.226], [1.632, 0.354, 9.418], [3.826, 9.02, 0.496], [2.396, 3.407, 3.121], [3.624, 10.15, 7.268], [9.569, 11.586, 1.351]], "W": [[8.501, 7.849, 1.978], [3.193, 4.696, 7.98], [12.378, 7.875, 1.425], [11.233, 2.788, 4.805], [3.133, 3.04, 11.684], [7.927, 0.943, 10.914]]}}, "structure_relaxed_by_dft": {"cubic_cell_side_angstrom": 12.527, "positions_angstrom": {"Bi": [[12.377, 0.588, 2.191], [0.041, 9.453, 7.746], [6.13, 2.167, 1.626], [7.225, 11.145, 7.018], [8.04, 4.474, 3.72], [0.715, 10.436, 12.397], [10.592, 0.02, 7.466], [3.261, 12.383, 1.296], [6.372, 6.106, 6.28], [9.138, 8.132, 5.661], [5.917, 9.244, 4.081], [8.295, 0.487, 4.383], [1.244, 0.81, 5.687], [5.011, 3.438, 4.758], [9.55, 8.967, 9.785], [11.013, 0.064, 10.883]], "O": [[11.306, 4.304, 5.564], [7.062, 8.581, 5.815], [10.314, 3.366, 3.062], [11.239, 11.573, 0.47], [2.714, 11.538, 5.842], [6.422, 11.105, 4.974], [4.478, 3.371, 2.577], [3.678, 1.247, 11.755], [0.009, 5.031, 10.811], [4.956, 9.053, 11.316], [9.212, 1.152, 9.5], [5.404, 5.227, 8.529], [10.73, 10.811, 9.658], [1.556, 10.395, 8.811], [0.564, 12.136, 4.063], [1.235, 11.464, 1.693], [8.624, 8.487, 0.229], [1.698, 2.699, 10.62], [12.41, 5.727, 1.498], [2.443, 7.564, 11.537], [4.146, 3.569, 9.957], [6.769, 2.105, 9.241], [5.128, 6.079, 11.516], [8.462, 6.135, 5.762], [8.321, 1.15, 1.847], [5.979, 5.427, 4.202], [3.801, 2.851, 7.394], [0.834, 8.483, 1.777], [11.773, 7.775, 12.04], [11.392, 1.461, 6.058], [0.678, 12.248, 11.286], [9.178, 2.355, 5.136], [6.666, 3.944, 6.276], [1.836, 1.556, 1.649], [1.547, 8.627, 6.467], [6.65, 2.395, 3.822], [7.411, 3.871, 1.627], [4.173, 8.622, 5.262], [2.754, 1.786, 4.53], [5.162, 11.783, 7.374], [7.525, 2.273, 11.823], [6.433, 7.662, 1.732], [7.548, 0.721, 6.579], [2.527, 4.118, 0.201], [8.693, 6.136, 2.32], [8.694, 12.358, 11.679], [6.369, 12.292, 10.36], [9.307, 11.354, 5.668], [0.072, 2.245, 3.972], [5.025, 3.488, 12.401], [7.652, 9.716, 9.748], [9.607, 8.644, 7.683], [2.91, 10.701, 12.435], [8.266, 9.009, 3.214], [10.56, 7.992, 2.151], [10.37, 12.458, 3.334], [12.116, 0.75, 8.9], [3.909, 11.297, 3.187], [3.754, 5.45, 6.434], [2.235, 5.061, 8.738], [12.106, 11.211, 6.596]], "Pb": [[9.332, 2.827, 0.909], [0.231, 3.883, 0.144], [6.741, 10.254, 11.661], [0.699, 7.095, 10.33], [6.386, 4.452, 10.69], [0.371, 3.675, 9.067], [4.542, 5.432, 1.096], [2.048, 10.286, 3.932], [4.843, 0.901, 8.905], [4.59, 0.121, 5.052], [2.545, 7.138, 5.155], [11.08, 10.67, 4.438], [8.184, 2.757, 7.42], [4.23, 7.449, 10.061], [1.657, 0.063, 9.369], [3.692, 8.696, 0.554], [2.137, 3.278, 3.0], [3.522, 9.928, 7.343], [9.146, 11.51, 1.372]], "W": [[8.198, 7.813, 1.833], [3.811, 4.515, 8.013], [12.001, 7.459, 1.269], [10.985, 2.836, 4.71], [3.334, 2.967, 11.489], [7.73, 1.0, 10.558]]}}, "run_times": ["melt and quench on the learned potential PET-MAD-S 1.6 (with VASP's single points, to correct its pressure), 6 runs (100 to 102 atoms): 5,118 to 7,899 s each on 4 vCPUs (AMD EPYC, Intel Xeon).", "r²SCAN+rVV10 relaxation in VASP, 6 runs (100 to 102 atoms): 3,079 to 7,861 s each on 16 vCPUs (AMD EPYC, Intel Xeon).", "r²SCAN response to a field in VASP, 4 runs (100 to 102 atoms): 3,224 to 8,427 s each on 16 vCPUs (AMD EPYC, Intel Xeon).", "r²SCAN+rVV10 force constants in VASP, 4 runs (100 to 102 atoms): 754 to 860 s each on 16 vCPUs (AMD EPYC).", "r²SCAN+rVV10 elastic constants in VASP, 6 runs (100 to 102 atoms): 1,171 to 2,383 s each on 16 vCPUs (AMD EPYC, Intel Xeon).", "HSE06 levels in VASP, 4 runs (100 to 102 atoms): 343 to 724 s each on 16 vCPUs (AMD EPYC, Intel Xeon).", "r²SCAN optical spectrum in VASP, 4 runs (100 to 102 atoms): 876 to 1,815 s each on 16 vCPUs (AMD EPYC, Intel Xeon).", "a step, with no result, 2 runs: 6,592 to 6,883 s each on 16 vCPUs (AMD EPYC)."]}